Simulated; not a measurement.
{"formula": "Rb2CrTiS4", "space_group": "Fddd", "property": "electric field gradients and quadrupole couplings", "method": {"name": "r²SCAN+rVV10", "program": "dft", "known_error": "In our tests on 74 crystals, none a known magnet or with a U, 83 quadrupole couplings lay typically 10% from the measured ones, but small ones can be far off, and in four salts with nearly degenerate d orbitals Fe's Mössbauer splittings were mostly 1.6 to 3 times too large."}, "notes": ["The gradients are for atoms at rest. Vzz is the tensor's principal value of largest size. A coupling is the size of eQVzz/h, for the isotope's tabulated quadrupole moment Q (Stone, IAEA, INDC(NDS)-0833, 2021).", "The gradients are those of the magnetic state, whose order, uneven filling of the orbitals or slight distortion can give a site a gradient or an asymmetry that the structure's symmetry forbids. Where it makes a site's atoms differ, the largest is given. An NQR line leaves out the hyperfine field of that order, which would split it.", "The remaining notes are on the crystal's structure and ground state.", "Without a U, the gap in r²SCAN+rVV10 of a compound with moments on an open d shell can be several times too narrow.", "r²SCAN+rVV10 can choose the wrong magnetic order, or give one to a crystal that really has none.", "r²SCAN puts the magnetic metals Cr, Fe and Co too low in energy beside many of their compounds, so this crystal's energy above the hull may be too high."], "caution": "Some of these results are doubtful; see the notes after them.", "values": {"sites": {"Rb": {"Vzz_1e21_V_per_m2": 3.01, "asymmetry": 0.03, "isotope": "87Rb", "quadrupole_coupling_size_MHz": 9.72, "highest_NQR_line_MHz": 4.86}, "Cr": {"Vzz_1e21_V_per_m2": 3.63, "asymmetry": 0.87, "isotope": "53Cr", "quadrupole_coupling_size_MHz": 13.2, "highest_NQR_line_MHz": 7.36}, "Ti": {"Vzz_1e21_V_per_m2": 3.91, "asymmetry": 0.74, "Vzz_axis": "along c", "isotope": "49Ti", "quadrupole_coupling_size_MHz": 23.3, "highest_NQR_line_MHz": 4.71}, "S": {"Vzz_1e21_V_per_m2": 3.47, "asymmetry": 0.02, "isotope": "33S", "quadrupole_coupling_size_MHz": 5.83, "highest_NQR_line_MHz": 2.92}}}, "structure": {"origin_choice": 2, "cell": {"a": 5.831, "b": 13.571, "c": 22.707}, "sites": [["Rb", "16g", 0.125, 0.125, 0.3016], ["Cr", "8a", 0.125, 0.125, 0.125], ["Ti", "8b", 0.125, 0.125, 0.625], ["S", "32h", 0.1194, 0.2747, 0.8243]], "relaxed_in": "r²SCAN+rVV10", "starting_structure": "a calculated one from the Alexandria database"}, "ground_state": {"method": "r²SCAN+rVV10", "program": "dft", "energy_above_hull_meV_per_atom": 79, "magnetic_order": "ferromagnetic", "kind_of_order_is_decided_in_this_method": false}, "notes_on_the_results": {"notes": ["Where the asymmetry is near 1, Vzz's sign and axis say little.", "The remaining notes are on the crystal's structure and ground state.", "The magnetic order is undecided, since the lowest states are too close to rank with confidence.", "The gap depends on the order: in r²SCAN+rVV10 and on the same k-points, another state, with opposed spins and no net moment, has a gap that is 0.13 eV wider."]}, "run_times": {"this_property": ["r²SCAN+rVV10 single point with electric field gradients (16 atoms, 120 k-points, spin-polarised): 17 s on 16 vCPUs (AMD EPYC)."]}}